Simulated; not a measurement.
{"formula": "MgAg3Ga3", "space_group": "R-3", "property": "Bader charges", "method": {"name": "r²SCAN, with Bader's analysis of the density", "program": "our DFT code", "known_error": "In our tests on over 100 crystals, our DFT code's and VASP's mean charges of an element differed by 0.01 e in the median, and by about 0.3 e at most, in perchlorates, where our DFT code's match a calculation with all the electrons."}, "notes": ["A Bader charge is not an oxidation state: in a salt it's usually smaller, and in an alloy it also counts how the atoms share the space.", "Our own script averages the atoms' charges, and gives any maximum of the density on a bond between two like atoms of a non-metal or metalloid to those atoms.", "Electrons between the atoms, as in an electride, count as an atom's unless the density has a maximum there."], "values": {"mean_charges_e": {"Mg": 1.57, "Ag": -0.63, "Ga": 0.1}, "mean_basin_volumes_Å3": {"Mg": 6.6, "Ag": 22.7, "Ga": 19.6}}, "structure": {"cell": {"a": 7.677, "c": 15.669}, "sites": [["Mg", "6c", 0, 0, 0.1743], ["Ag", "18f", 0.004, 0.3145, 0.5484], ["Ga", "18f", 0.0003, 0.6706, 0.9555]], "relaxed_in": "r²SCAN", "starting_structure": "a calculated one from the Alexandria database"}, "ground_state": {"method": "r²SCAN", "program": "our DFT code", "energy_above_hull_meV_per_atom": 51, "magnetic_order": "none"}, "run_times": {"this_property": ["Our DFT code, r²SCAN single point with Bader charges (14 atoms, 400 k-points): 25 s on 16 vCPUs (Intel Xeon)."]}}